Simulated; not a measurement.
{"formula": "CaHf(AsO4)2", "space_group": "I-4m2", "property": "lattice thermal conductivity", "of": {"temperature_K": 600}, "method": {"name": "the phonons' Boltzmann equation with three-phonon, four-phonon and isotope scattering, and wave-like tunnelling between branches, on forces from r²SCAN", "program": "The DFT code, phono3py 4.13 and FourPhonon 1.3, with our own scripts for the force constants", "known_error": "In our test of r²SCAN near 300 K on 44 crystals that are bonded in three dimensions, it lay typically 13% above single crystals' measured values and 50% above polycrystals', and one in ten was off by a factor of 2."}, "notes": ["The crystal is taken as perfectly ordered, and any mixing of its elements on one kind of site, as in a solid solution, would usually lower the conductivity, and greatly if their masses differ widely.", "The conductivity is a mean over directions, for the perfect lattice as it is at 0 K, whether or not that survives to this temperature.", "The force constants were fitted to the forces in 118 randomly displaced supercells, with Born charges found by perturbation theory with r²SCAN.", "The strongest bonds set the cubic forces' share, which says little of a loosely held atom.", "The carriers' medians are weighted by the heat that each mode carries, and that of the free path needn't be the product of the other two. These medians follow whichever modes still carry the heat, so more scattering can raise them.", "Branches are counted from the lowest at each wavevector.", "The phonons' mesh has 686 wavevectors, and a listed mode's share of the heat is that of all its equivalent wavevectors together. The modes nearest Γ also stand for the longer waves that the mesh misses, so their shares, and those of the lowest frequencies, depend on the mesh.", "Tunnelling between branches is in the conductivity, and is left out of the shares of the heat and of the medians.", "An element's sites are numbered in the order in which the structure lists them.", "Wavevectors q are in the reciprocal axes of the conventional cell.", "The values leave out spin–orbit coupling.", "The remaining notes are on the crystal's structure and ground state.", "The gap in r²SCAN is typically 20 to 30% too narrow, by our tests."], "values": {"conductivity_W_per_m_K": 3.8, "conductivity_by_axis_W_per_m_K": {"a": 3.4, "b": 3.4, "c": 4.5}, "isotopically_pure_conductivity_W_per_m_K": 3.8, "conductivity_in_100_nm_grains_W_per_m_K": 3.1, "conductivity_by_axis_within_one_100_nm_grain_W_per_m_K": {"a": 2.8, "b": 2.8, "c": 3.6}, "frequency_below_which_heat_is_carried_in_100_nm_grains_cm-1": {"50%": 81, "90%": 275}, "percent_of_heat_by_the_lowest_three_branches_in_100_nm_grains": 70, "lattice_thermal_diffusivity_mm2_per_s": 1.2, "isochoric_heat_capacity_MJ_per_m3_K": 3.06, "heat_carriers": {"median_free_path_nm": 16, "median_speed_km_per_s": 3.2, "median_lifetime_ps": 4.4, "percent_of_heat_capacity_that_carries_half_the_heat": 0.91}, "frequency_below_which_heat_is_carried_cm-1": {"50%": 73, "90%": 223}, "percent_of_heat_by_frequency_cm-1": {"0 to 50": 27, "50 to 100": 45, "100 to 150": 11, "150 to 200": 6, "200 to 250": 2, "250 to 300": 3, "300 to 350": 2, "over 350": 4}, "percent_of_heat_by_branch": {"1": 33, "2": 25, "3": 18, "4": 3, "5": 2, "6": 2, "7 to 36": 16}, "modes_that_carry_the_most_heat": [{"branch": 3, "at": "q = (1/7, 0, 1/7)", "equivalent_wavevectors": 8, "frequency_cm-1": 74, "speed_km_per_s": 6.9, "lifetime_ps": 6.1, "percent_of_heat": 4.7}, {"branch": 2, "at": "q = (1/7, 0, 0)", "equivalent_wavevectors": 4, "frequency_cm-1": 25, "speed_km_per_s": 3.6, "lifetime_ps": 39, "percent_of_heat": 4.4}, {"branch": 1, "at": "q = (1/7, 0, 0)", "equivalent_wavevectors": 4, "frequency_cm-1": 15, "speed_km_per_s": 2.1, "lifetime_ps": 98, "percent_of_heat": 3.7}, {"branch": 1, "at": "q = (1/7, 0, 1/7)", "equivalent_wavevectors": 8, "frequency_cm-1": 31, "speed_km_per_s": 3.2, "lifetime_ps": 22, "percent_of_heat": 3.5}, {"branch": 3, "at": "q = (0, 0, 1/7)", "equivalent_wavevectors": 2, "frequency_cm-1": 63, "speed_km_per_s": 7.9, "lifetime_ps": 9.2, "percent_of_heat": 2.9}, {"branch": 3, "at": "q = (1/7, 1/7, 1/7)", "equivalent_wavevectors": 8, "frequency_cm-1": 81, "speed_km_per_s": 6.4, "lifetime_ps": 4.9, "percent_of_heat": 2.8}, {"branch": 3, "at": "q = (1/7, 0, 0)", "equivalent_wavevectors": 4, "frequency_cm-1": 47, "speed_km_per_s": 6.5, "lifetime_ps": 6.7, "percent_of_heat": 2.4}, {"branch": 2, "at": "q = (1/7, 0, 1/7)", "equivalent_wavevectors": 8, "frequency_cm-1": 44, "speed_km_per_s": 4.2, "lifetime_ps": 7.4, "percent_of_heat": 2.1}], "heat_capacity_weighted_anharmonic_linewidth_percent_of_frequency": 3.6, "cubic_forces_at_classical_thermal_displacements_percent_of_harmonic": 20, "four_phonon_percent_of_heat_carrying_phonons_scattering": 10, "tunnelling_percent_of_conductivity": 14}, "structure": {"cell": {"a": 6.919, "c": 6.136}, "sites": [["Ca", "2a", 0, 0, 0], ["Hf", "2c", 0, 0.5, 0.25], ["As", "2b", 0, 0, 0.5], ["As", "2d", 0, 0.5, 0.75], ["O", "8i", 0.1926, 0, 0.6694], ["O", "8i", 0.3236, 0, 0.0608]], "relaxed_in": "r²SCAN", "starting_structure": "a calculated one from the Alexandria database"}, "ground_state": {"method": "r²SCAN", "program": "dft", "energy_above_hull_meV_per_atom": 19, "magnetic_order": "none"}, "notes_on_the_results": {"notes": ["The conductivity would be 11% higher without four-phonon scattering, and unchanged in the relaxation-time approximation.", "Our own correction for the longest sound waves, which phono3py's mesh samples poorly, gives 12% of the conductivity.", "The grains' walls are taken to scatter every phonon. The conductivity in grains includes 0.52 W/(m K) of tunnelling, which was calculated again with the walls' scattering added to the modes' widths. The values by axis within one grain include tunnelling.", "Tunnelling isn't calculated again for the mean values without four-phonon scattering and with one isotope of each element, but is held at 0.52 W/(m K).", "By the fitted force constants, the lowest optical mode at Γ is 82 cm⁻¹, moving the atoms mostly perpendicular to c, with 100% of its kinetic energy on O (58% on O2 and 42% on O1); and the lowest mode of the waves that double the cell, at the zone-boundary point q = (0, 0, 1), is 64 cm⁻¹, moving the atoms mostly perpendicular to c, with 44% of its kinetic energy on Hf, 27% on As (18% on As2) and 20% on O (14% on O2). A mode can be low because its atoms are heavy, so these shares needn't show which atom is held most loosely.", "A separate calculation of its harmonic spectrum, by frozen waves, found no imaginary mode at its own wavevectors."]}, "run_times": {"this_property": ["Drawing of randomly displaced supercells: 2 s on 4 vCPUs (AMD EPYC).", "r²SCAN single point, 72 runs: from 8 s (48 atoms, 4 k-points) to 27 s (60 atoms, 6 k-points) on 4 vCPUs, summing to 20 min.", "r²SCAN single point, 50 runs: from 8 s (48 atoms, 12 k-points) to 15 s (60 atoms, 9 k-points) on 16 vCPUs, summing to 8.9 min.", "r²SCAN DFPT permittivity and Born charges with their ground state (12 atoms, 4×4×4 k-mesh, further k-points of its own for the field's response): 19 s on 4 vCPUs (AMD EPYC).", "phono3py and FourPhonon, phonon Boltzmann transport with three-phonon scattering and randomly sampled four-phonon processes, after a fit of force constants to given forces (12 atoms, 686 three-phonon q-points): 3.2 min on 16 vCPUs (AMD EPYC).", "Together these used 4.6 vCPU-hours."]}}